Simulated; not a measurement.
{"formula": "MnGa4", "space_group": "Im-3m", "property": "the elastic constants, and the bulk, shear and Young's moduli, in a hybrid", "method": {"name": "small strains in a hybrid, starting from the crystal as relaxed in r²SCANh", "program": "dft", "run_in": "r²SCANh", "in_general": "The crystal is strained slightly along each independent direction, in the hybrid that relaxed it and its own magnetic order. Each cell's atoms are relaxed on a coarse k-mesh, and r²SCAN's change of stress on a fine one corrects for that, except in a magnetic or correlated insulator, or where a strain nearly closes r²SCAN's gap. The moduli are Hill's means at 0 K. The DFT code relaxes the crystal and each strained cell's atoms, and gives the stresses. Our own scripts combine them and fit the constants.", "caveats": ["Those differ slightly, which adds to the error of any difference between the runs, and can by itself fail a check."]}, "caution": "Some of these results are doubtful; see the notes after them.", "structure": {"cell": {"a": 5.598}, "sites": [["Mn", "2a", 0, 0, 0], ["Ga", "8c", 0.25, 0.25, 0.25]], "relaxed_in": "r²SCANh", "starting_structure": "a calculated one from the Materials Project"}, "values": {"bulk_modulus_in_GPa": 76, "shear_modulus_in_GPa": 60, "Young's_modulus_in_GPa": 143}, "notes_on_the_results": {"notes": ["The DFT code strained the relaxed crystal in r²SCANh. Its largest moment is 2.52 μB. Its stresses are corrected for a coarse k-mesh by runs of r²SCAN. r²SCAN has next to no gap there, so a second coarse mesh checks that correction. With unscreened exchange a metal's shear constants may be further off. HSE06 is poor for d metals. In a magnetic alloy or element, r²SCANh has several states of the d orbitals, and one of lower symmetry may lie below this one. In our tests in HSE06 one did in four of eight such metals, by 0.04 to 0.21 eV per atom.", "Elastic constants in GPa (atoms relaxed under strains of about 2%): C₁₁ = 146, C₁₂ = 41.6, C₄₄ = 66.3.", "A polycrystal, by Hill's mean: bulk modulus 76.3 GPa, shear modulus 60.2 GPa, Young's modulus 143 GPa, Poisson's ratio 0.19.", "With 54 k-points on the coarse mesh in place of 32, the bulk and shear moduli are 79.6 and 65.0 GPa, and single strains' stiffnesses move by up to 13%.", "Held at r²SCANh's lattice and not its own, and with its atoms relaxed, r²SCAN gives a bulk modulus of 81.7 GPa and a shear modulus of 63.3 GPa."], "on_the_method": {"caveats": ["The DFT code strained the relaxed crystal in r²SCANh. Its largest moment is 2.52 μB. Its stresses are corrected for a coarse k-mesh by runs of r²SCAN.", "With 54 k-points on the coarse mesh in place of 32, the bulk and shear moduli are 79.6 and 65.0 GPa, and single strains' stiffnesses move by up to 13%.", "r²SCAN has next to no gap there, so a second coarse mesh checks that correction. With unscreened exchange a metal's shear constants may be further off. HSE06 is poor for d metals. In a magnetic alloy or element, r²SCANh has several states of the d orbitals, and one of lower symmetry may lie below this one. In our tests in HSE06 one did in four of eight such metals, by 0.04 to 0.21 eV per atom."]}}, "run_times": {"this_calculation": ["r²SCAN relaxation in a fixed cell for the elastic constants, 3 runs (10 atoms, 11×11×11 k-mesh, spin-polarised, 2 steps): 26 s to 2.5 min each on 16 vCPUs, summing to 4.3 min.", "r²SCANh relaxation in a fixed cell for the elastic constants, 3 runs (10 atoms, 32 k-points, spin-polarised, 2 steps): 96 s to 4.0 min each on 16 vCPUs (Intel Xeon), summing to 9.5 min.", "r²SCAN single point for the elastic constants, 5 runs (10 atoms, spin-polarised): from 9 s (32 k-points) to 14 s (54 k-points) on 4 vCPUs (Intel Xeon), summing to 59 s.", "r²SCAN single point for the elastic constants, 3 runs (10 atoms, 11×11×11 k-mesh, spin-polarised): 24 to 76 s each on 16 vCPUs, summing to 2.6 min.", "r²SCANh single point for the elastic constants, 2 runs (10 atoms, 54 k-points, spin-polarised): 89 s to 2.1 min each on 16 vCPUs (Intel Xeon).", "Together these used 5.4 vCPU-hours."]}}